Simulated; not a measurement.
{"formula": "Sr2Cu5F14", "space_group": "C2/c", "property": "magnetic ground state among collinear orders", "method": {"name": "r²SCAN", "program": "dft", "known_error": "On insulators without a U in our tests, it told rightly whether a magnet has a net moment or is an antiferromagnet in 124 of 135, missed measured ordered moments by 0.4 μB on average, and gave an order to 9 of 22 that really have none. Its competing phases and elements may have used any of our builds. Put on one zero, their energies agreed within 0.13 meV per atom in nine of ten, but about one magnetic run in fifty ended in another state."}, "notes": ["The moments are spins alone, and a site's is that within a sphere whose radius is about 0.4 of its atom's shortest bond.", "A label such as Cu1 counts that element's sites, in the structure's order."], "caution": "Some of these results are doubtful; see the notes after them.", "values": {"magnetic_order": "antiferromagnetic", "kind_of_order_is_decided_in_this_method": true, "net_moment_μB_per_formula_unit": 0.0, "site_moments_μB": {"Cu1": [0.75, -0.75], "Cu2": [0.75, -0.75], "Cu3": [0.75, -0.75], "F1": [0.04, -0.04], "F2": [0.04, -0.04], "F3": [0.06, -0.06], "F6": [0.06, -0.06], "F7": [0.07, -0.07]}, "list_of_orders": [{"order": "spins opposed in none of the Cu3–Cu3 pairs at 3.12 Å, none of the Cu2–Cu2 pairs at 3.14 Å, all at 3.20 Å, all of the Cu1–Cu3 pairs at 3.31 Å and all of the Cu1–Cu1 pairs at 5.45 Å", "energy_meV_per_magnetic_atom": -8.2}, {"order": "the ground state's order (spins opposed in all of the Cu3–Cu3 pairs at 3.12 Å, none of the Cu2–Cu2 pairs at 3.14 Å, all at 3.20 Å, all of the Cu1–Cu3 pairs at 3.31 Å and all of the Cu1–Cu1 pairs at 5.45 Å)", "energy_meV_per_magnetic_atom": -8.0}, {"order": "spins opposed in half of the Cu3–Cu3 pairs at 3.12 Å, half of the Cu2–Cu2 pairs at 3.14 Å, half at 3.20 Å, 3/4 of the Cu1–Cu3 pairs at 3.31 Å and all of the Cu1–Cu1 pairs at 5.45 Å", "energy_meV_per_magnetic_atom": -6.7}, {"order": "parallel spins", "energy_meV_per_magnetic_atom": 0}]}, "structure": {"cell": {"a": 17.738, "b": 6.444, "c": 10.307, "beta": 118.35}, "sites": [["Sr", "8f", 0.1692, 0.1183, 0.1382], ["Cu", "4e", 0, 0.1382, 0.25], ["Cu", "8f", 0.0396, 0.3538, 0.642], ["Cu", "8f", 0.176, 0.3841, 0.4938], ["F", "8f", 0.0408, 0.3514, 0.1386], ["F", "8f", 0.044, 0.062, 0.6465], ["F", "8f", 0.0775, 0.351, 0.8976], ["F", "8f", 0.1101, 0.1363, 0.4109], ["F", "8f", 0.1488, 0.3444, 0.6506], ["F", "8f", 0.2207, 0.3673, 0.3598], ["F", "8f", 0.2467, 0.0895, 0.8883]], "relaxed_in": "r²SCAN", "starting_structure": "a calculated one from the Open Quantum Materials Database"}, "ground_state": {"method": "r²SCAN", "program": "dft", "energy_above_hull_meV_per_atom": 22}, "notes_on_the_results": {"notes": ["By their coarse meshes of k-points, the list's energies can be several meV off.", "Spins are opposed in all of the Cu3–Cu3 pairs at 3.09 Å and in none of the Cu2–Cu2 pairs at 3.14 Å.", "This is the lowest state found from 81 collinear starts. The list's distances and energies, per Cu, are from rougher runs with fewer k-points, on the structure relaxed from parallel spins. With the two compared states relaxed and with the full k-points, this state lies 9.4 meV per Cu below parallel spins. The order that is lowest in the list has no final run to set against this one, so the pattern of the opposed spins is in doubt. The list leaves out further states, from −6.7 up.", "Without a U, the gap in r²SCAN of a compound with moments on an open d shell can be several times too narrow."]}}